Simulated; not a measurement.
{"formula": "LuB12", "space_group": "Fm-3m", "property": "optical response and colour of a metal", "method": {"name": "r²SCAN", "program": "dft", "known_error": "In our tests on 21 metals, its reflectance near 633 nm missed the measured one by 4 percentage points in the median, but by 19 to 28 in copper, TiN and AuAl₂, and in an earlier test by 38 in VN."}, "notes": ["The spectrum is that of independent particles, without local fields or spin–orbit coupling. The free electrons' damping isn't calculated, but taken as 0.1 eV. The transitions between bands are smeared by 0.1 eV, and their lifetimes, which would smooth peaks and dips, are left out.", "A reflectance is a flat surface's at normal incidence, and the colour is that of its mirror reflection in daylight. They and ε are means over polarisations. The film is free-standing and has that mean ε, and the sunlight is AM1.5G. The sphere is far smaller than the wavelength, and a value for a range is a mean over photon energy.", "The lowest plasmon is taken as the first energy at which ε₁ rises through zero with an ε₂ under 2, or under 5 if that zero is sharp. The strongest peak of energy loss can lie far higher."], "structure": {"cell": {"a": 7.443}, "sites": [["Lu", "4a", 0, 0, 0], ["B", "48i", 0.5, 0.1692, 0.1692]], "relaxed_in": "r²SCAN", "starting_structure": "a calculated one from the Materials Project"}, "values": {"unscreened_plasma_energy_of_free_electrons_eV": 5.45, "lowest_plasmon_eV": 1.58, "interband_onset_eV": null, "width_of_clear_window_above_plasmon_eV": 0.0, "reflectance_percent": {"450 nm": 37, "550 nm": 33, "633 nm": 28, "650 nm": 25}, "permittivity_at_633_nm": {"ε1": 8.3, "ε2": 4.6}, "interband_ε2": {"0.5 eV": 6.7, "0.75 eV": 6.4, "1 eV": 5.9, "1.25 eV": 2.4, "1.5 eV": 1.3, "2 eV": 4.9, "3 eV": 9.4, "5 eV": 6.4}, "colour_CIELAB": {"L*": 63, "a*": -3, "b*": -6, "C*": 6}, "sunlight_absorbed_by_an_opaque_piece_percent": 51, "daylight_through_a_10_nm_film_percent": 47, "absorption_of_a_small_sphere_in_water_um2_per_um3": {"400 to 700 nm": 10, "700 to 1350 nm": 18}, "mean_interband_ε2_from_800_to_2500_nm": 4.5}, "measured": ["The measured plasma energy is 4.9 eV, at 20 K, by infrared reflectivity and ellipsometry, on a single crystal (Teyssier et al., arXiv:0806.3850, 2008).", "Measured: plasma energy 4.9 eV (fit to optical spectra)."], "ground_state": {"method": "r²SCAN", "program": "dft", "energy_above_hull_meV_per_atom": 0, "magnetic_order": "none"}, "notes_on_the_results": {"notes": ["With the transitions between bands, the lowest plasmon lies at 1.58 eV, where the mean ε₁ rises through zero and ε₂, with the free electrons' part, is 1.8.", "Up to 8 eV, the mean ε₂ of the transitions between bands has local peaks of 12 at 4.0 eV, 8.5 at 5.4 eV and 8.8 at 7.0 eV. It is already over 1 at 0.3 eV, the lowest energy that is looked at, so no onset is given. It is over 1 at the plasmon, so no clear window, in which it would stay under 1, opens there.", "Between 0.5 and 5 eV, a small sphere of it in water absorbs with its most prominent peak at 1.45 eV, where its cross-section for each volume is 64 μm² per μm³ and ε is −3.3 + 2.4i. The sphere's plasmon needs ε₁ near −3.5 and a small ε₂."]}, "run_times": {"this_property": ["r²SCAN single point with independent-particle optics (13 atoms, 8×8×8 k-mesh, 44 empty bands): 1.9 min on 4 vCPUs (AMD EPYC)."]}}